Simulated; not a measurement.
{"material": "amorphous Zr₅₉Ta₄₁ oxide", "family": "amorphous high-κ oxides", "design": {"base": "Ta", "second": "Zr", "second_percent": 59, "third": null, "third_percent": 0, "fourth": null, "fourth_percent": 0, "nitrogen": 0}, "nominal_atomic_percent": {"O": 68.8, "Ta": 12.79, "Zr": 18.41}, "method": "One cell of this glass, which learned potentials quenched from the melt and DFT then relaxed. One cell's values scatter about the glass's. Springs kept the hot anions from pairing. So fast a quench leaves more disorder than a real glass has, and the composition may really crystallise or unmix. VASP then calculated the cells in r²SCAN+rVV10 at one k-point, without spin. A cell counts as relaxed if no force is over 0.15 eV/Å. A learned potential proposes how the ions follow a strain or a field, and directions in which it slides are pinned. That can leave one cell's modulus a fifth too high. The moduli are Voigt's averages, an upper bound. Neighbours are counted within 1.32 times the cation's usual distance to its three nearest anions, and their means are over the cations. The mean bond length averages each kind of bond's median. The formation energy is from the elements' crystals and molecules, whose runs had their own cutoff and k-meshes, with no correction. The electrons' responses are plain r²SCAN's. The spectrum is of independent electrons on a finer mesh, with the empty bands raised by HSE06's shift. Tauc's line is fitted where α is 30,000 to 200,000 per cm, and no gap is given where it ends well below the cells' lowest transitions. The index is at 633 nm, from ε∞ in a finite field, with that spectrum's dispersion.", "check_against_measurements": {"summary": "Against measurements on dense films and bulk glasses of oxides and oxynitrides, this method's mean error, and its root-mean-square error in a change, were: density 1% low and 5% (45 cases); Young's modulus 18% low and 21% (29 cases); index 1% high and 3% (34 cases); dielectric constant κ 3% low and 37% (76 cases); Tauc gap 13% low and 23% (31 cases, and 1 with no value). Over amorphous materials of all sorts, they were 1% high and 2% for 50 bond lengths, and 1% high and 13% for 53 coordination numbers. No formation energy or thermal conductivity was compared.", "properties": {"density": {"bar": "met", "least_change_taken_as_resolved": "12%"}, "Young's modulus": {"bar": "missed, with an error in a change of 21% (23% among films), against a bar of 11% and 64% for predicting no change", "least_change_taken_as_resolved": "26%"}, "refractive index": {"bar": "missed, with an error in a change of 4.1% among films, against a bar of 3.5% and 19% for predicting no change", "least_change_taken_as_resolved": "7%"}, "dielectric constant κ": {"bar": "missed, with an error in a change of 37% (45% among films), against a bar of 15% and 90% for predicting no change", "least_change_taken_as_resolved": "57%"}, "Tauc gap": {"bar": "missed, with an error in a change of 23%, against a bar of 9% and 39% for predicting no change", "least_change_taken_as_resolved": "26%"}, "mean bond length": {"bar": "missed, with an error in a change of 2.7% among films, against a bar of 2% and 22% for predicting no change", "least_change_taken_as_resolved": "4%"}, "mean coordination number": {"bar": "missed, with an error in a change of 13% (15% among films), against a bar of 10% and 69% for predicting no change", "least_change_taken_as_resolved": "17%"}}}, "known_limit": "In the comparison with measurements, five of nine films with much La or Zr had a calculated κ of 1.6 to 1.8 times the measured one, though two of LaLuO₃ had a third too little. So a rise in κ that comes from adding either may not be real.", "atoms_in_the_cell": {"O": 71, "Ta": 14, "Zr": 18}, "density_g_per_cm3": 6.852, "youngs_modulus_gpa": 126.178, "mean_coordination": 6.438, "mean_bond_length_angstrom": 2.08, "formation_energy_ev_per_atom": -3.366, "static_dielectric_constant": 21.985, "refractive_index": 2.197, "tauc_gap_ev": 4.622, "bulk_modulus_gpa": 114.41, "shear_modulus_gpa": 47.933, "electronic_dielectric_constant": 4.64, "hse06_gap_between_levels_at_gamma_ev": 4.566, "failures": [], "structure_from_the_learned_potential": {"cubic_cell_side_angstrom": 11.035, "positions_angstrom": {"O": [[3.751, 3.724, 1.351], [2.868, 9.997, 2.813], [7.238, 4.41, 9.822], [6.622, 8.387, 2.108], [10.254, 6.118, 3.311], [4.754, 8.116, 9.665], [10.33, 1.145, 6.613], [9.903, 3.277, 3.032], [9.036, 9.414, 7.179], [6.067, 3.677, 4.96], [9.24, 3.262, 5.752], [9.307, 7.427, 9.772], [9.459, 6.679, 6.268], [9.024, 9.33, 1.567], [2.876, 1.489, 8.707], [6.43, 2.592, 7.757], [3.007, 9.951, 9.479], [6.476, 9.106, 4.897], [2.157, 0.252, 5.778], [0.164, 3.465, 7.913], [0.56, 1.64, 9.6], [3.363, 6.193, 10.527], [5.788, 0.096, 1.814], [9.187, 3.881, 0.774], [10.039, 10.763, 4.575], [1.238, 4.242, 3.185], [9.678, 4.976, 9.12], [7.133, 1.954, 0.599], [1.979, 7.902, 8.439], [5.149, 6.046, 1.601], [9.147, 8.21, 4.274], [2.874, 3.182, 6.867], [0.705, 8.875, 6.016], [8.834, 10.348, 9.903], [3.833, 8.549, 6.185], [8.029, 2.048, 4.028], [6.467, 3.501, 2.378], [1.983, 6.209, 1.731], [4.536, 10.763, 4.585], [5.633, 6.417, 5.353], [6.76, 0.871, 5.966], [4.994, 2.809, 10.12], [4.274, 10.72, 7.411], [0.782, 10.66, 7.895], [9.057, 0.906, 1.847], [3.795, 5.081, 4.115], [2.451, 3.988, 9.747], [10.013, 6.275, 0.938], [0.965, 2.607, 5.35], [6.881, 6.8, 9.886], [3.401, 0.974, 0.438], [0.376, 5.308, 5.69], [4.668, 4.857, 8.13], [0.724, 4.126, 0.467], [6.684, 9.224, 10.637], [4.054, 7.815, 3.454], [2.801, 5.854, 6.4], [3.712, 1.791, 3.155], [8.805, 2.223, 9.468], [7.551, 6.403, 1.078], [7.169, 7.311, 7.43], [0.548, 10.878, 0.741], [4.241, 8.551, 1.106], [7.709, 4.626, 6.936], [1.761, 8.401, 0.489], [6.348, 0.586, 9.849], [7.505, 6.208, 3.707], [0.532, 8.657, 2.912], [0.853, 0.89, 3.295], [1.925, 7.084, 4.231], [6.456, 9.707, 7.82]], "Ta": [[8.188, 2.642, 2.16], [7.306, 2.802, 5.885], [3.73, 3.273, 8.659], [2.58, 4.823, 0.536], [2.642, 0.497, 3.907], [5.816, 7.448, 0.552], [6.947, 2.477, 9.562], [10.826, 4.705, 2.148], [2.854, 7.972, 10.061], [2.311, 8.001, 2.418], [5.696, 10.407, 6.093], [3.77, 6.899, 5.25], [10.452, 10.263, 6.433], [8.665, 5.869, 10.591]], "Zr": [[5.709, 5.162, 3.414], [8.78, 7.422, 2.38], [10.603, 10.399, 2.329], [5.142, 10.15, 9.273], [2.439, 9.593, 7.269], [10.962, 7.225, 4.902], [1.25, 1.79, 7.34], [8.052, 8.731, 8.95], [7.607, 7.367, 5.433], [1.871, 0.383, 10.413], [9.868, 4.789, 6.969], [4.865, 1.95, 1.306], [5.152, 9.544, 2.906], [7.785, 10.807, 0.415], [6.463, 5.59, 8.204], [10.303, 1.818, 4.594], [2.113, 4.345, 5.163], [10.501, 3.22, 9.896]]}}, "structure_relaxed_by_dft": {"cubic_cell_side_angstrom": 10.878, "positions_angstrom": {"O": [[4.133, 3.985, 1.581], [3.042, 9.633, 3.202], [7.039, 4.292, 9.463], [6.724, 8.424, 1.875], [10.159, 6.083, 3.349], [4.232, 7.984, 9.607], [9.965, 1.356, 6.271], [9.87, 3.162, 2.5], [8.621, 9.337, 6.88], [6.223, 3.694, 4.603], [9.371, 3.656, 5.286], [8.565, 7.41, 10.268], [9.522, 6.772, 6.132], [9.201, 8.957, 1.606], [2.875, 1.403, 8.493], [5.666, 2.993, 7.754], [2.555, 9.858, 9.298], [6.417, 9.106, 4.96], [2.238, 0.446, 5.788], [0.168, 3.603, 7.846], [0.493, 1.625, 9.459], [2.136, 5.83, 9.891], [6.061, 0.127, 2.097], [8.711, 3.491, 0.308], [9.94, 10.791, 4.26], [1.163, 3.951, 3.431], [9.492, 5.136, 9.147], [7.116, 1.425, 0.267], [1.518, 7.911, 8.065], [3.924, 6.389, 0.87], [9.017, 8.171, 4.187], [2.868, 3.316, 6.982], [0.59, 9.036, 5.703], [8.59, 10.114, 9.871], [3.527, 8.578, 5.865], [8.183, 2.024, 3.823], [6.507, 3.195, 2.107], [1.701, 5.894, 1.797], [4.714, 0.021, 4.702], [5.692, 6.465, 6.095], [6.937, 1.091, 6.118], [5.173, 2.714, 10.215], [4.164, 10.527, 7.313], [0.487, 10.669, 7.563], [9.103, 0.661, 1.681], [3.983, 4.952, 4.237], [2.745, 3.095, 10.327], [9.307, 5.725, 1.182], [1.11, 2.64, 5.431], [6.308, 6.573, 9.764], [4.082, 0.462, 0.017], [0.569, 5.428, 5.766], [4.281, 4.987, 8.752], [0.697, 4.031, 0.477], [6.264, 9.167, 10.389], [4.526, 7.349, 3.358], [3.011, 5.882, 6.482], [3.709, 1.653, 2.827], [8.692, 2.262, 8.804], [6.665, 5.976, 1.278], [7.641, 6.834, 7.653], [0.937, 10.795, 0.859], [4.251, 8.754, 1.351], [7.68, 4.323, 6.838], [1.79, 8.162, 0.552], [6.173, 0.583, 8.695], [7.177, 6.263, 3.875], [0.806, 8.432, 2.894], [1.08, 0.886, 3.274], [2.199, 6.885, 4.132], [6.112, 9.097, 7.667]], "Ta": [[8.223, 2.355, 1.81], [7.55, 2.845, 5.493], [3.924, 3.151, 8.608], [2.695, 4.734, 0.488], [2.8, 0.47, 3.964], [5.512, 7.45, 0.455], [6.892, 2.229, 9.289], [0.061, 4.784, 2.189], [2.368, 7.69, 9.702], [2.617, 7.739, 2.301], [5.787, 10.449, 6.278], [3.974, 6.865, 5.289], [10.059, 10.313, 6.139], [8.12, 5.597, 10.477]], "Zr": [[5.596, 4.917, 3.047], [8.447, 7.176, 2.487], [10.702, 10.126, 2.334], [4.713, 10.114, 9.292], [2.226, 9.603, 7.093], [0.163, 7.24, 4.77], [1.172, 1.852, 7.316], [7.78, 8.636, 8.808], [7.621, 7.447, 5.624], [2.056, 0.731, 10.365], [9.728, 4.938, 6.928], [5.013, 1.9, 1.246], [5.264, 9.467, 3.119], [7.738, 10.155, 0.761], [6.132, 5.386, 7.923], [10.455, 2.083, 4.279], [2.212, 4.388, 5.286], [10.265, 3.24, 9.73]]}}, "run_times": ["melt and quench on the learned potential PET-MAD-S 1.6 (with VASP's single points, to correct its pressure), 6 runs (96 to 103 atoms): 2,937 to 6,650 s each on 4 vCPUs (AMD EPYC, Intel Xeon).", "r²SCAN+rVV10 relaxation in VASP, 6 runs (96 to 103 atoms): 240 to 2,525 s each on 16 vCPUs (AMD EPYC, Intel Xeon).", "r²SCAN response to a field in VASP, 4 runs (96 to 103 atoms): 1,001 to 2,463 s each on 16 vCPUs (AMD EPYC, Intel Xeon).", "r²SCAN+rVV10 force constants in VASP, 4 runs (96 to 103 atoms): 382 to 660 s each on 16 vCPUs (AMD EPYC, Intel Xeon).", "r²SCAN+rVV10 elastic constants in VASP, 6 runs (96 to 103 atoms): 502 to 1,195 s each on 16 vCPUs (AMD EPYC, Intel Xeon).", "HSE06 levels in VASP, 4 runs (96 to 103 atoms): 176 to 323 s each on 16 vCPUs (AMD EPYC, Intel Xeon).", "r²SCAN optical spectrum in VASP, 4 runs (96 to 103 atoms): 475 to 921 s each on 16 vCPUs (AMD EPYC, Intel Xeon)."]}